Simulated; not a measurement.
{"property": "core-level binding energies and their shifts (XPS)", "surface": "hydroxylated wurtzite ZnO(0001), with 5.6 bridging OH per nm²", "species": "AcOH (acetic acid), after a reaction on the surface. It is split into C2H3O2 (bonded to the surface's Zn) and H (bonded to the surface's O). Within the adsorbate 1 O–H bond opened. Within the slab 4 Zn–O bonds opened.", "structure_from": "r²SCAN+rVV10 in our DFT code relaxed it, after a search with a learned potential. That search was for the whole adsorbate and met this product on the way, so other products may lie lower, and the barrier to it wasn't calculated. In that functional it lies at -2.17 eV from the clean slab and the free adsorbate.", "series": ["Core levels of the products of the adsorption of AcOH on hydroxylated (0001) faces of semiconductors, changing the compound", "Core levels of the products of the adsorption of AcOH on hydroxylated crystalline oxides, changing the oxide"], "slab": "The slab was cut from the bulk crystal, with 4 bilayers, of which the lowest 2 are held. It has one OH for every two top Zn, at places that were sought with the learned potential PET-MAD and ranked in r²SCAN+rVV10. Its back has H on half of the O, which fills its bands. Here its cell has 16 H, 56 O, 48 Zn and 2 C in all, on 1.08 nm², which makes 0.92 of the added species per nm². The slab is undoped, so the field of the crystal's spontaneous polarisation isn't screened by carriers.", "definition": "A binding energy is the energy that takes one electron out of that atom's core shell, with the other electrons relaxed and the nuclei held, as in the main line of an X-ray photoelectron spectrum (XPS). It counts from the clean face's vacuum level, with the substrate's own lines held where they are on the clean face, as spectra are aligned in practice. A measured spectrum counts from the sample's Fermi level, and so lies several eV lower, so it's the distances between the lines here, the substrate's included, that compare with one. A shift is this line less the other, so that a positive one is a higher binding energy. Its initial-state part is the change in the depth of the shell's Kohn–Sham level without a hole, and its final-state part is the rest, which is negative where the hole is better screened. Satellites, multiplets and vibrations are left out.", "method": "Plane-wave PAW DFT in VASP 6.6.1, in r²SCAN, HSE06 and PBEsol, all on that one structure, with a cutoff of 450 eV, real-space projectors, Gaussian smearing of 0.05 eV, the Γ point, and the Coulomb kernel cut off across the vacuum. The PAW files are H, O, Zn and C. Each energy is the difference of two self-consistent total energies, with and without the hole (ΔSCF). The hole is spherical and has no spin, and the rest of the core is frozen. The runs have no spin. The electron leaves the slab. Our own classical correction turns the thin slab, with a hole in every cell, into a thick solid with one hole. It treats the hole as a charge in a layered dielectric (after Komsa and Pasquarello, Phys. Rev. Lett. 110, 095505, 2013), whose permittivity is the slab's own answer to a field in r²SCAN. With a hole the bands' fillings are held, with few or no empty bands, so VASP's warnings of too few bands and of their order are expected. The energy is minimised until a step gains under 3 meV, or for at most 16 steps (twice, if those still gain over 30), in PBEsol from the ground state's orbitals, and then in each other functional from the last one's. That aims at the state which grows out of the ground state, though where the hole pulls an empty level down, electrons can drift into it. Charges are Bader's, from critic2, and count the hole's own. They're only a rough guide to a shift, since a hole makes its atom's basin swell, and the border between two atoms of one element moves easily. So a species' gain of Bader electrons overstates what the hole draws from the slab, most of all where its atom is bonded to the surface. A bond here is a distance within about 0.4 Å of the sum of two covalent radii.", "scale": "The calculation gives only differences, so each functional is made to match one measured line of each element, which no shift depends on: O 1s at 539.9 eV in H2O gas (as given by Ozaki et al., 2016); C 1s at 290.84 eV in CH4 gas (as given by Wang and Chong, 2025); Zn 2p3/2 at 1021.8 eV from the Fermi level in zinc (as given by the X-Ray Data Booklet), with HSE06 made to match r²SCAN on ZnMe2 gas instead. ", "known_errors": "Our lab check was on OH, water and small molecules on oxides, half of them on TiO₂. r²SCAN missed 14 measured shifts between two lines of one element in one sample by 0.30 eV on average, or 11% of their mean size (HSE06 by 0.31 eV and PBEsol by 0.29 eV), and by 1.1 at most, and had the right sign in 14 of the 14 of 0.2 eV or more. It missed 4 distances between lines of unlike elements by 0.34 eV on average, or 0.16% (HSE06 by 0.26 eV and PBEsol by 0.53 eV), and by 0.5 at most. That met our own marks. The scale of Zn is set in a metallic crystal, and carries over to other materials less well. On such scales r²SCAN's binding energies of gases were off from measurements by -0.1 to +0.1 eV for Sn, -1.2 to -0.3 eV for Ti, -1.1 to -0.3 eV for Cr, +0.3 to +0.4 eV for Fe and +0.2 to +0.9 eV for Co (at most 0.3%), and no other element was tested. A distance between such a line and another element's has that error too, and shifts between like compounds should be surer. On the molecules by which we chose the PAW files, r²SCAN's shifts differed on average from those of all-electron PySCF, whose whole core relaxes, by 0.03 eV for O (2%; 8 molecules; 0.05 eV in the final-state part alone), 0.05 eV for C (1%; 10 molecules; 0.03 eV in the final-state part alone) and 0.14 eV for Zn (6%; 3 molecules; 0.29 eV in the final-state part alone). In tests on a few insulators and semiconductors, a line moved by 0.03 eV on average and 0.16 at most with the holes twice as far apart, at the same coverage (21 holes, in PBEsol); by 0.03 eV on average and 0.10 at most with a thicker slab (9 holes, in PBEsol); by 0.01 eV on average and 0.08 at most with a finer k-mesh (15 holes, in PBEsol); by 0.03 eV on average and 0.13 at most with a cutoff of 600 eV and exact projectors (9 holes, in r²SCAN). Between our thin slabs of one compound, the distance of the substrate's own lines from each other varies by up to about 0.4 eV (0.7 in SrTiO₃). No shift of a surface species from a free molecule was checked against measurements, and such a one also has the error of the face's vacuum level. The lines are for this coverage, and include the field of the species in the other cells. In three PBEsol tests outside metals, a quarter of the coverage moved a line by 0.14 to 0.37 eV, or 14 to 27% of the species' change to the vacuum level. A line also depends on its structure: bonds 0.02 Å shorter moved one molecule's Hf 4f by 0.22 eV.", "not_calculated": "The lines of 1 further sort of atom in or beside the species.", "substrate": {"about": "Its own lines are of a hole on one atom near the clean slab's middle, which is only 5 Å under its outermost atoms, moved by their initial-state shifts to the mean of that element's atoms there.", "doubt": "This polar slab has a field of its own, which tilted the inner levels by about 0.14 eV a bilayer in a PBEsol test of one ending. That lowers the top's lines against the substrate's own by roughly 0.2 eV, which isn't taken out, and can be most of a shift.", "binding_energy_eV": {"Zn 2p3/2": {"r²SCAN": 1024.07, "HSE06": 1024.06, "PBEsol": 1024.09}, "O 1s": {"r²SCAN": 533.28, "HSE06": 533.11, "PBEsol": 533.52}}, "standard_deviation_of_those_atoms'_levels_in_r²SCAN_eV": {"Zn": 0.13, "O": 0.07}, "electronic_permittivity_in_the_slab's_middle_in_r²SCAN": 4.6, "change_of_the_vacuum_level_from_the_clean_face's_in_r²SCAN_eV": 0.62}, "lines": [{"line": "O 1s", "atom": "O1", "which_is": "O in C2H3O2, bonded to C, and to Zn of the surface", "atoms_like_it_with_itself": 2, "bond_lengths_ang": {"C": [1.26], "surface Zn": [2.05]}, "height_over_the_clean_face's_outermost_heavy_atom_ang": 0.8, "binding_energy_eV": {"r²SCAN": 535.18, "HSE06": 535.13, "PBEsol": 535.23}, "shifts": [{"from": "the substrate's own line", "eV": {"r²SCAN": 1.9, "HSE06": 2.01, "PBEsol": 1.71}, "initial-state_part_in_r²SCAN_eV": 0.65, "final-state_part_in_r²SCAN_eV": 1.25}, {"from": "free AcOH's O bonded to C", "eV": {"r²SCAN": -3.01, "HSE06": -3.07, "PBEsol": -3.03}, "initial-state_part_in_r²SCAN_eV": -1.1, "final-state_part_in_r²SCAN_eV": -1.91}], "in_r²SCAN": {"bader_charge_without_and_with_the_hole_e": [-1.26, -0.73], "species'_gain_of_bader_electrons_with_the_hole": 0.19, "range_of_the_like_atoms'_initial-state_shifts_from_this_one_eV": [0.0, 0.18], "correction_for_the_hole's_images_already_included_eV": 3.18}}, {"line": "C 1s", "atom": "C2", "which_is": "C in C2H3O2, bonded to 2 O and C", "atoms_like_it_with_itself": 1, "bond_lengths_ang": {"O": [1.26, 1.27], "C": [1.51]}, "height_over_the_clean_face's_outermost_heavy_atom_ang": 1.3, "doubt": "Its energy was slow to settle, probably as electrons drifted into a level that the hole pulls down. So every functional's value may include some or all of that transfer, and a measured line may be split, or lie higher. ", "binding_energy_eV": {"r²SCAN": 291.84, "HSE06": 292.19, "PBEsol": 291.76}, "shifts": [{"from": "free AcOH's C bonded to 2 O and C", "eV": {"r²SCAN": -3.41, "HSE06": -3.29, "PBEsol": -3.41}, "initial-state_part_in_r²SCAN_eV": -1.3, "final-state_part_in_r²SCAN_eV": -2.11}], "in_r²SCAN": {"bader_charge_without_and_with_the_hole_e": [1.68, 0.45], "species'_gain_of_bader_electrons_with_the_hole": 0.37, "correction_for_the_hole's_images_already_included_eV": 3.13}}, {"line": "C 1s", "atom": "C3", "which_is": "C in C2H3O2, bonded to 3 H and C", "atoms_like_it_with_itself": 1, "bond_lengths_ang": {"H": [1.09, 1.09, 1.09], "C": [1.51]}, "height_over_the_clean_face's_outermost_heavy_atom_ang": 2.8, "binding_energy_eV": {"r²SCAN": 289.03, "HSE06": 289.09, "PBEsol": 289.0}, "shifts": [{"from": "free AcOH's C bonded to 3 H and C", "eV": {"r²SCAN": -2.54, "HSE06": -2.52, "PBEsol": -2.56}, "initial-state_part_in_r²SCAN_eV": -1.27, "final-state_part_in_r²SCAN_eV": -1.27}], "in_r²SCAN": {"bader_charge_without_and_with_the_hole_e": [0.01, -1.1], "species'_gain_of_bader_electrons_with_the_hole": 0.14, "correction_for_the_hole's_images_already_included_eV": 3.53}}, {"line": "Zn 2p3/2", "atom": "Zn4", "which_is": "surface Zn bonded to 4 O, and to O of the species", "atoms_like_it_with_itself": 1, "bond_lengths_ang": {"O": [1.99, 2.01, 2.09, 2.26], "species O": [2.05]}, "height_over_the_clean_face's_outermost_heavy_atom_ang": -1.1, "binding_energy_eV": {"r²SCAN": 1024.31, "HSE06": 1024.35, "PBEsol": 1024.26}, "shifts": [{"from": "the substrate's own line", "eV": {"r²SCAN": 0.24, "HSE06": 0.29, "PBEsol": 0.17}, "initial-state_part_in_r²SCAN_eV": -0.12, "final-state_part_in_r²SCAN_eV": 0.36}], "in_r²SCAN": {"bader_charge_without_and_with_the_hole_e": [1.34, 1.93], "correction_for_the_hole's_images_already_included_eV": 2.89}}, {"line": "O 1s", "atom": "O5", "which_is": "surface O bonded to 2 H and Zn", "atoms_like_it_with_itself": 1, "bond_lengths_ang": {"H": [0.98, 0.99], "Zn": [2.07]}, "hydrogen_bonds": ["donated to O, 1.79 Å from the H", "donated to O, 1.84 Å from the H"], "height_over_the_clean_face's_outermost_heavy_atom_ang": 0.5, "binding_energy_eV": {"r²SCAN": 536.31, "HSE06": 536.3, "PBEsol": 536.22}, "shifts": [{"from": "the substrate's own line", "eV": {"r²SCAN": 3.04, "HSE06": 3.19, "PBEsol": 2.69}, "initial-state_part_in_r²SCAN_eV": 1.2, "final-state_part_in_r²SCAN_eV": 1.84}], "in_r²SCAN": {"bader_charge_without_and_with_the_hole_e": [-1.34, -0.86], "correction_for_the_hole's_images_already_included_eV": 3.03}}, {"line": "O 1s", "atom": "O6", "which_is": "surface O bonded to H and 2 Zn", "atoms_like_it_with_itself": 1, "bond_lengths_ang": {"H": [0.96], "Zn": [2.07, 2.09]}, "hydrogen_bonds": ["donated to O, 2.19 Å from the H", "accepted from O, 1.79 Å from the H"], "height_over_the_clean_face's_outermost_heavy_atom_ang": 0.3, "binding_energy_eV": {"r²SCAN": 534.26, "HSE06": 534.17, "PBEsol": 534.36}, "shifts": [{"from": "the substrate's own line", "eV": {"r²SCAN": 0.98, "HSE06": 1.05, "PBEsol": 0.83}, "initial-state_part_in_r²SCAN_eV": -0.05, "final-state_part_in_r²SCAN_eV": 1.03}], "in_r²SCAN": {"bader_charge_without_and_with_the_hole_e": [-1.33, -0.82], "correction_for_the_hole's_images_already_included_eV": 3.01}}, {"line": "O 1s", "atom": "O7", "which_is": "surface O bonded to H and 2 Zn", "atoms_like_it_with_itself": 1, "bond_lengths_ang": {"H": [0.96], "Zn": [2.08, 2.12]}, "hydrogen_bonds": ["accepted from O, 1.84 Å from the H"], "height_over_the_clean_face's_outermost_heavy_atom_ang": 0.2, "binding_energy_eV": {"r²SCAN": 534.72, "HSE06": 534.67, "PBEsol": 534.79}, "shifts": [{"from": "the substrate's own line", "eV": {"r²SCAN": 1.45, "HSE06": 1.55, "PBEsol": 1.26}, "initial-state_part_in_r²SCAN_eV": 0.4, "final-state_part_in_r²SCAN_eV": 1.05}], "in_r²SCAN": {"bader_charge_without_and_with_the_hole_e": [-1.28, -0.8], "correction_for_the_hole's_images_already_included_eV": 2.97}}, {"line": "Zn 2p3/2", "atom": "Zn8", "which_is": "surface Zn bonded to 3 O, and to O of the species", "atoms_like_it_with_itself": 1, "bond_lengths_ang": {"O": [1.94, 1.95, 1.96], "species O": [2.01]}, "height_over_the_clean_face's_outermost_heavy_atom_ang": -1.3, "binding_energy_eV": {"r²SCAN": 1024.19, "HSE06": 1024.23, "PBEsol": 1024.18}, "shifts": [{"from": "the substrate's own line", "eV": {"r²SCAN": 0.12, "HSE06": 0.17, "PBEsol": 0.1}, "initial-state_part_in_r²SCAN_eV": -0.03, "final-state_part_in_r²SCAN_eV": 0.15}], "in_r²SCAN": {"bader_charge_without_and_with_the_hole_e": [1.29, 1.88], "correction_for_the_hole's_images_already_included_eV": 2.87}}], "agreement_of_the_functionals": {"shifts_whose_sign_they_agree_on": 8, "shifts_whose_sign_they_disagree_on": 0, "other_shifts_within_0.1_eV_of_zero_in_one_or_more": 1, "their_mean_span": "0.19 eV, or 10% of the shifts' mean size"}, "clean_face's_top_atoms'_binding_energies_in_r²SCAN_eV": ["O bonded to H and 3 Zn, 0.0 Å deep: 534.63", "Zn bonded to 5 O, 1.1 Å deep: 1024.53", "Zn bonded to 4 O, 1.4 Å deep: 1024.38", "O bonded to 4 Zn, 1.7 Å deep: 533.29", "O bonded to 4 Zn, 2.1 Å deep: 533.06"], "structure": {"about": "In Å, with z along the outward normal. The atoms with lines are numbered, and the rest of the species and the slab's nearest atoms follow.", "cell_ang": [[11.174, 0.0, 0.0], [-5.587, 9.677, 0.0], [0.0, 0.0, 24.0]], "atoms": ["O1 0.00 0.00 0.00", "C2 0.90 0.72 0.51", "C3 0.84 0.92 2.00", "Zn4 -0.68 -0.41 -1.88", "O5 -3.68 1.56 -0.27", "O6 4.79 1.34 -0.48", "O7 -2.15 3.82 -0.61", "Zn8 1.99 1.30 -2.12", "O 1.84 1.29 -0.11", "H -0.05 1.52 2.23", "H 1.73 1.42 2.38", "H 0.71 -0.04 2.50", "H 4.02 1.35 0.11", "H -1.84 4.43 0.07", "H -3.25 2.43 -0.11", "H -4.66 1.61 -0.10", "O 2.96 2.84 -2.77", "O 3.00 -0.26 -2.74", "O 0.09 1.39 -2.60", "O -2.46 -0.25 -2.76", "O 0.35 -2.00 -2.55", "Zn 4.81 -0.15 -1.91", "Zn -3.52 1.29 -2.31", "Zn -3.40 4.47 -2.14", "Zn 4.77 2.88 -1.89", "Zn -0.85 3.05 -2.09", "O -1.82 -2.04 -0.80", "O -5.37 1.36 -2.80", "O -2.59 2.88 -2.93", "H -1.80 -1.83 0.13", "Zn 0.22 1.34 -4.57", "Zn -3.33 -1.89 -2.13", "Zn -0.84 -3.57 -1.88", "O 0.27 4.66 -2.48", "O -2.52 6.08 -2.82", "Zn 3.01 -0.27 -4.70"]}, "run_times": ["the ground state of a slab in VASP, in PBEsol and then r²SCAN and then HSE06, with its answer to a field (122 atoms): 2,361 s on 16 vCPUs (AMD EPYC).", "a core hole of a slab in VASP, in PBEsol and then r²SCAN and then HSE06, 8 runs (122 atoms): 1,258 to 2,836 s each on 16 vCPUs (AMD EPYC, Intel Xeon)."]}